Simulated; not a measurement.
{"formula": "Mg2GeO4", "space_group": "Fd-3m", "property": "band gap's change with temperature", "method": {"name": "the non-adiabatic theory of Allen, Heine and Cardona, with r²SCAN's electrons and harmonic phonons from displaced atoms in a supercell, and a learned potential's thermal expansion", "program": "VASP 6.6.1, with our DFT code for the Born charges, the electronic permittivity and the expansion's effect on the gap; UPET 0.3.1 for the learned potentials; phonopy 4.13.0 to test the phonons; and our own scripts for the force constants, the longest polar waves, Fröhlich's estimate and the expansion", "known_error": "In our tests on tetrahedral group IV, III–V and II–VI semiconductors, 12 slopes near 300 K were typically 12% off measurement, mostly too gentle, and 15 zero-point shifts 40% off (most against the values in Miglio et al., arXiv:2011.12765), mostly too large in size, but other crystals may err far more: in LiH the method missed nearly all of the gap's measured fall from 0 to 300 K."}, "notes": ["Each shift, and each change of the cell, is from the static crystal, whose atoms are at rest. A band edge's shift is positive upward in energy. The edges' wave vectors are the ground state's, and a real or warm crystal may order its valleys otherwise. Excitons, spin–orbit coupling and the phonons' anharmonicity are left out.", "The thermal expansion is by the quasi-harmonic approximation to first order, in the learned potential PET-OMAD, on a structure that the potential relaxed and DFT didn't. Its strains are put on the cell that is given, and DFT gives their effect on the gap.", "Such potentials' expansions are typically 10 to 20% off measurement, and sometimes far more.", "The phonons were calculated in one supercell, of 112 atoms and with one wave vector for its electrons, and interpolated to a mesh of 14×14×14, with a correction for longer polar waves.", "A broadening of the levels by 20 meV leaves the polar phonons' part of the slope unsure by about 20%, and usually too steep.", "Fröhlich's binding, αħω, is what the field of the polar phonons alone would give a carrier at its band edge, and is only for comparison. Its mass is the square of the mean of √m over directions and over the edge's bands, a polar phonon's energy from the edge.", "The gap at 300 K is the ground state's gap plus the shift, so it has that gap's error.", "The remaining notes are on the crystal's structure and ground state.", "The measured crystal that matches it was made under high pressure, and may be only metastable at normal pressure.", "The gap in r²SCAN is typically 20 to 30% too narrow, by our tests."], "caution": "The crystal's structure or ground state is in some doubt; see the notes after the results.", "values": {"slope_at_300_K_meV_per_K": -0.78, "zero_point_shift_meV": -618, "shift_at_300_K_meV": -726, "change_from_0_to_300_K_meV": -108, "band_gap_at_300_K_in_r²SCAN_eV": 3.4, "by_vibrations_at_a_fixed_lattice": {"slope_at_300_K_meV_per_K": -0.61, "zero_point_shift_meV": -539, "shift_at_300_K_meV": -623}, "by_thermal_expansion": {"slope_at_300_K_meV_per_K": -0.17, "zero_point_shift_meV": -79, "shift_at_300_K_meV": -104}, "valence_edge_at_a_fixed_lattice": {"at": "Γ", "slope_at_300_K_meV_per_K": 0.38, "zero_point_shift_meV": 337, "shift_at_300_K_meV": 390}, "conduction_edge_at_a_fixed_lattice": {"at": "Γ", "slope_at_300_K_meV_per_K": -0.23, "zero_point_shift_meV": -202, "shift_at_300_K_meV": -233}, "frohlich_coupling": {"hole": 3.8, "electron": 1.4}, "frohlich_binding_meV": {"hole": 334, "electron": 124}, "frohlich_mass_m_e": {"hole": 2.6, "electron": 0.36}, "mean_electronic_permittivity": 3.2, "mean_static_permittivity": 8.0, "mean_polar_phonon_meV": 87, "mean_phonon_meV": 53, "rms_displacement_along_one_axis_pm": {"O": {"0 K": 5.0, "300 K": 6.5}, "Mg": {"0 K": 4.7, "300 K": 6.5}, "Ge": {"0 K": 3.2, "300 K": 5.2}}, "volume_change_in_a_learned_potential_percent": {"0 K": 1.02, "300 K": 1.34}}, "measured": ["Measured on Mg2GeO4 (spinel, Fd-3m): optical gap 5.1 eV (film, spectroscopic ellipsometry)."], "structure": {"origin_choice": 2, "cell": {"a": 8.248}, "sites": [["Mg", "16c", 0, 0, 0], ["Ge", "8b", 0.375, 0.375, 0.375], ["O", "32e", 0.2502, 0.2502, 0.2502]], "relaxed_in": "r²SCAN", "starting_structure": "a measured one from the Crystallography Open Database"}, "ground_state": {"method": "r²SCAN", "program": "our DFT code", "energy_above_hull_meV_per_atom": 0, "band_gap_eV": 4.12, "magnetic_order": "none"}, "notes_on_the_results": {"notes": ["A second learned potential, PET-MAD, gives its own expansion, likewise of a structure that it relaxed, which moves the gap by −78 meV at 0 K and −102 meV at 300 K, with a slope of −0.170 meV/K.", "Halving that mesh moves the shifts at 0 and 300 K by 24 and 21 meV, and the slope by 0.03 meV/K.", "In VASP's runs for the vibrations, the gap between the wave vectors of the ground state's edges is 4.04 eV before any shift.", "The remaining notes are on the crystal's structure and ground state.", "Learned potentials relaxed some other structures of this formula and put them higher, and DFT didn't calculate them, so one may still be lower."]}, "run_times": {"this_property": ["Our DFT code, r²SCAN single point, 8 runs (14 atoms): from 5 s (4×4×4 k-mesh) to 10 s (7×7×7 k-mesh) on 4 vCPUs, summing to 61 s.", "Our DFT code, r²SCAN DFPT permittivity and Born charges with their ground state (14 atoms, 4×4×4 k-mesh, 4×4×4 k-mesh for the field's response in a reduced basis): 2.4 min on 4 vCPUs (Intel Xeon).", "The learned potential PET-OMAD, relaxation, and quasi-harmonic phonons in supercells (14-atom unit cell): 54 s on 4 vCPUs (Intel Xeon).", "Our DFT code, r²SCAN single point with band energies, 7 runs (14 atoms, 4×4×4 k-mesh, bands at 22 k-points): 6 to 9 s each on 4 vCPUs, summing to 57 s.", "The learned potential PET-MAD, relaxation, and quasi-harmonic phonons in supercells (14-atom unit cell): 97 s on 4 vCPUs (AMD EPYC)."]}}